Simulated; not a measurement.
{"formula": "CrVO3", "space_group": "P1", "property": "altermagnetism and spin splitting", "method": {"name": "r²SCAN+U (U = 1 eV on Cr and 1 eV on V)", "program": "dft", "known_error": "Its classing of a given order agreed with a second analysis for all 137 antiferromagnets in our tests, so it is as sure as the calculated order and structure."}, "notes": ["The remaining notes are on the crystal's structure and ground state.", "In our tests on oxides, the gap in r²SCAN with a U missed measured ones by 0.5 eV on average, and was about as often too wide as too narrow.", "r²SCAN+U can choose the wrong magnetic order, or give one to a crystal that really has none."], "values": {"is_altermagnet": false, "largest_spin_moment_within_a_sphere_μB": 2.4}, "structure": {"cell": {"a": 5.01, "b": 5.405, "c": 8.647, "alpha": 105.05, "beta": 90.01, "gamma": 117.45}, "sites": [["Cr", "1a", 0, 0, 0], ["Cr", "1a", 0.0378, 0.0836, 0.348], ["Cr", "1a", 0.2909, 0.5869, 0.0986], ["Cr", "1a", 0.7918, 0.5848, 0.6015], ["V", "1a", 0.249, 0.491, 0.7481], ["V", "1a", 0.4911, 0.9882, 0.4987], ["V", "1a", 0.549, 0.0911, 0.8494], ["V", "1a", 0.7419, 0.4897, 0.2487], ["O", "1a", 0.1984, 0.7935, 0.297], ["O", "1a", 0.238, 0.7917, 0.6483], ["O", "1a", 0.2433, 0.7926, 0.9511], ["O", "1a", 0.2926, 0.2913, 0.2028], ["O", "1a", 0.295, 0.2969, 0.8993], ["O", "1a", 0.3358, 0.2959, 0.5481], ["O", "1a", 0.7103, 0.7925, 0.8001], ["O", "1a", 0.7406, 0.7941, 0.1471], ["O", "1a", 0.7437, 0.7927, 0.4539], ["O", "1a", 0.7985, 0.2932, 0.3985], ["O", "1a", 0.7907, 0.2887, 0.7013], ["O", "1a", 0.8404, 0.2917, 0.0485]], "relaxed_in": "r²SCAN+U (U = 1 eV on Cr and 1 eV on V)", "starting_structure": "a calculated one from the Materials Project"}, "ground_state": {"method": "r²SCAN+U", "program": "dft", "energy_above_hull_meV_per_atom": 9, "magnetic_order": "antiferromagnetic"}, "notes_on_the_results": {"notes": ["In the calculated order, spins are opposed in all of the Cr1–Cr3 pairs at 2.69 Å and in all of the Cr2–V4 pairs at 2.72 Å. An element's sites are numbered as they come in the structure. The real crystal's pattern can be another.", "It isn't an altermagnet, since a translation takes one spin's atoms to the other's, which makes the two spins' bands the same at every k-point. None of the orders that were searched is one."]}}